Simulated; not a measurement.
{"material": "amorphous SiO₂/largely crystalline HfO₂ with an oxide layer of 75% Mg and 25% Ba", "family": "dipole layers between amorphous silica and largely crystalline hafnia", "design": {"dopant": "Mg", "codopant": "Ba", "share": 25}, "added_cations_1e14_per_cm2": {"Ba": 1.81, "Mg": 5.44}, "method": "Learned potentials made this structure. NEP89 quenched the two films, and PET-MAD relaxed them, and then, with every mass set to 25 u, melted the middle of the stack at 5000 K, held it at 3200 K for 4.5 ps, cooled it to 1400 K in 9 ps and then to 100 K, and relaxed it. r²SCAN at 500 eV (PAW, Γ point, dipole correction) then relaxed it for up to 12 steps, towards 0.12 eV/Å. Atoms tagged 0 stayed where the potentials put them, and those tagged 2 moved as one body. The undoped stacks' and crystalline oxides' values were calculated beforehand in the DFT code, with the same PAW files. A threshold shift is the vacuum step of a blank, which is the same stack with a layer of HfO₂, less this stack's.", "check_against_measurements": "This method missed its check: for six elements, differences between mean shifts were 0.32 V off, where 0.25 was allowed and predicting no change gives 0.44. That supports a large change's direction, and not its size. The other quantities are unchecked. No measured shift was compared for Ba.", "limits": "There is no silicon channel, gate metal or fixed charge, and the layer was put at the interface by hand. The potentials have no explicit long-range electrostatics. PET-MAD's energies favour large dipoles more than r²SCAN's do, so it probably exaggerates differences between layers. The slab's free faces can set its gap. The melt's height is fixed by an assumed volume for each oxide, which the added thickness mostly repeats.", "note": "This is one small glass. Its step scatters from glass to glass by 0.6 to 1.2 V, depending on the layer, so only the mean of many is a prediction. A state's shares are as the DFT code divides it among the atoms, and another division would give other shares.", "zero_of_the_shifts": "The blank only adds HfO₂ to HfO₂, which should shift nothing, yet its vacuum step lies 0.26 ± 0.05 V from that of the stack with no layer, for an unknown cause. So the zero of these shifts is unsure by about that much, and those from the blank were mostly more negative than the measured ones.", "threshold_shift_of_all_cells_V": {"mean": -0.705, "standard_error": 0.079, "cells": 128, "mean_from_the_stack_with_no_layer": -0.441}, "r2SCAN": {"vacuum_step_hafnia_less_silica_eV": -0.336, "slab_gap_eV": 4.165, "highest_filled_state_shares": {"O": 0.95, "Si": 0.0, "Hf": 0.04, "Ba": 0.0, "Mg": 0.01}, "lowest_empty_state_shares": {"O": 0.64, "Si": 0.31, "Hf": 0.01, "Ba": 0.03, "Mg": 0.01}, "threshold_shift_V": -0.63, "largest_force_left_eV_per_angstrom": 0.034, "dopants": {"Ba": {"effective_coordination_number": 5.08, "oxygen_bond_angstrom": 2.734, "share_of_its_oxygens_on_Si": 0.75, "share_of_its_oxygens_on_Hf": 0.42}, "Mg": {"effective_coordination_number": 4.39, "oxygen_bond_angstrom": 2.025, "share_of_its_oxygens_on_Si": 0.38, "share_of_its_oxygens_on_Hf": 0.71}}, "Si_O_Si_bridges": 42, "oxygens_on_one_Si": 12, "O_O_bonds": 0}, "HSE06_on_that_structure": {"vacuum_step_hafnia_less_silica_eV": -0.408, "slab_gap_eV": 5.138}, "structure_from_the_learned_potentials": {"cell_angstrom": [10.5, 10.5, 29.0], "elements": "O Si Si Si O O O Si O O O O O O O Si O O Si Si O O Si O O Si O O Si O Si O Si O Si O O O Si O O O O O Si Si O O O Si O O O O Si O O Si O O O O O Si O Si O Si Si Si O O O O Hf O O O Hf Hf O Hf O Hf Hf O O Hf O O O O Hf O O O O Hf Hf O O O Hf O O Hf O O O O Hf O Hf Hf O O Hf Hf Hf O O O O O O O O O Hf O O Hf Hf Hf Hf O O O O Hf O O O O Ba O O O Mg Mg O Ba O Mg O Mg O Mg O Mg", "tags": "0001010110010101001110110111000101111000000100001001010101111010110001011212121111122222121211121222222211212221121212112122121111212212112221111111111111111111", "positions_angstrom": [[7.743, 0.365, 5.83], [9.655, 6.299, 8.449], [7.18, 1.645, 6.705], [9.64, 7.629, 11.193], [1.966, 5.513, 6.032], [2.342, 3.513, 9.858], [10.245, 7.582, 7.664], [1.93, 8.749, 10.434], [2.918, 9.651, 11.405], [6.762, 8.245, 5.636], [7.498, 1.3, 8.283], [1.443, 1.855, 11.527], [8.402, 5.485, 7.798], [5.701, 9.627, 12.109], [0.429, 5.288, 8.37], [8.409, 0.749, 14.475], [3.124, 0.401, 7.057], [3.268, 7.054, 7.794], [0.934, 7.347, 14.981], [4.367, 4.311, 13.252], [8.254, 8.331, 11.747], [9.973, 4.476, 6.079], [3.796, 6.606, 11.265], [4.254, 7.652, 12.449], [5.882, 6.712, 7.623], [10.35, 5.336, 13.314], [0.326, 8.722, 10.823], [7.4, 10.37, 10.387], [1.796, 0.036, 7.926], [5.55, 1.588, 6.506], [4.544, 6.226, 8.381], [3.067, 6.081, 18.522], [3.195, 3.532, 8.473], [9.178, 6.802, 9.884], [1.603, 2.796, 12.866], [10.106, 2.989, 9.994], [0.488, 3.984, 12.676], [1.057, 1.199, 8.821], [6.973, 10.341, 8.832], [4.412, 6.795, 5.496], [4.245, 4.676, 7.999], [9.366, 8.758, 5.644], [4.045, 2.17, 8.582], [5.854, 3.708, 12.985], [7.913, 9.271, 6.225], [8.308, 4.665, 6.401], [7.144, 5.593, 5.597], [2.264, 9.379, 8.972], [1.128, 1.856, 14.11], [2.872, 6.86, 6.217], [5.365, 10.351, 8.474], [4.771, 6.517, 9.957], [7.734, 9.245, 7.874], [2.403, 7.203, 10.66], [6.051, 6.814, 6.011], [3.131, 3.198, 13.24], [7.751, 3.126, 6.375], [7.307, 9.641, 11.865], [2.193, 7.454, 16.005], [3.677, 9.907, 13.845], [1.022, 5.881, 14.285], [1.903, 3.441, 7.461], [10.143, 6.509, 12.208], [0.908, 4.65, 6.938], [3.818, 5.2, 11.973], [4.13, 9.284, 12.43], [0.64, 10.018, 6.955], [0.274, 8.526, 6.464], [4.538, 0.976, 7.624], [1.077, 2.411, 9.989], [1.712, 7.989, 5.826], [9.865, 0.123, 14.982], [7.957, 0.059, 13.009], [2.192, 5.804, 21.682], [10.122, 2.222, 19.3], [10.166, 2.309, 21.476], [1.076, 8.584, 13.943], [2.193, 9.305, 21.685], [4.755, 2.424, 19.248], [4.778, 5.674, 19.406], [3.646, 0.793, 19.044], [9.826, 5.767, 19.374], [0.579, 9.214, 17.863], [3.659, 9.304, 23.083], [6.323, 0.561, 21.981], [7.439, 2.312, 21.683], [4.911, 5.81, 21.499], [6.323, 7.558, 21.981], [8.476, 9.235, 17.801], [4.954, 0.558, 23.456], [5.79, 7.555, 19.791], [7.769, 4.061, 23.5], [9.838, 9.292, 19.393], [6.172, 4.119, 19.633], [0.837, 4.017, 19.897], [7.436, 9.31, 21.686], [9.999, 7.411, 15.713], [3.659, 2.303, 23.083], [8.916, 2.309, 23.064], [10.208, 7.559, 23.43], [7.768, 0.562, 23.498], [10.164, 5.808, 21.476], [3.658, 5.804, 23.081], [4.911, 9.309, 21.5], [3.92, 3.521, 17.514], [1.724, 10.406, 14.385], [2.511, 7.553, 23.499], [7.338, 7.608, 16.028], [2.511, 4.054, 23.499], [4.954, 7.555, 23.456], [1.079, 0.554, 21.964], [8.861, 2.196, 17.472], [1.716, 7.531, 17.982], [1.079, 4.054, 21.961], [3.194, 8.805, 18.419], [2.51, 0.553, 23.504], [7.573, 3.783, 17.928], [8.916, 5.808, 23.063], [2.156, 4.184, 18.353], [3.533, 3.968, 19.896], [10.209, 4.056, 23.432], [8.679, 7.512, 19.587], [10.206, 0.558, 23.431], [4.954, 4.057, 23.457], [5.636, 6.098, 17.62], [4.912, 2.311, 21.5], [6.11, 0.612, 19.806], [5.963, 9.375, 17.814], [4.745, 9.551, 19.384], [0.742, 7.499, 19.843], [2.194, 2.302, 21.685], [7.195, 7.536, 18.069], [1.078, 7.555, 21.961], [8.915, 9.308, 23.064], [7.382, 0.517, 17.918], [7.438, 5.809, 21.684], [8.776, 0.602, 19.444], [8.386, 5.759, 17.811], [7.769, 7.558, 23.498], [6.323, 4.06, 21.982], [10.164, 9.308, 21.476], [1.018, 2.498, 17.766], [0.811, 0.532, 19.818], [8.893, 3.909, 19.489], [8.185, 2.646, 11.239], [4.412, 5.173, 14.63], [6.23, 2.225, 17.794], [7.491, 0.224, 15.721], [2.012, 0.158, 18.168], [0.264, 1.707, 16.091], [8.472, 2.283, 14.078], [4.786, 7.851, 15.476], [1.893, 0.324, 16.192], [7.363, 3.822, 14.241], [8.925, 5.094, 14.038], [8.86, 8.989, 15.901], [7.059, 4.346, 16.049], [8.501, 6.028, 15.778], [0.675, 5.648, 17.859], [5.079, 4.563, 16.319]]}, "structure_after_r2SCAN": {"cell_angstrom": [10.5, 10.5, 29.0], "elements": "O Si Si Si O O O Si O O O O O O O Si O O Si Si O O Si O O Si O O Si O Si O Si O Si O O O Si O O O O O Si Si O O O Si O O O O Si O O Si O O O O O Si O Si O Si Si Si O O O O Hf O O O Hf Hf O Hf O Hf Hf O O Hf O O O O Hf O O O O Hf Hf O O O Hf O O Hf O O O O Hf O Hf Hf O O Hf Hf Hf O O O O O O O O O Hf O O Hf Hf Hf Hf O O O O Hf O O O O Ba O O O Mg Mg O Ba O Mg O Mg O Mg O Mg", "tags": "0001010110010101001110110111000101111000000100001001010101111010110001011212121111122222121211121222222211212221121212112122121111212212112221111111111111111111", "positions_angstrom": [[7.743, 0.365, 5.83], [9.655, 6.299, 8.449], [7.18, 1.645, 6.705], [9.661, 7.586, 11.187], [1.966, 5.513, 6.032], [2.336, 3.509, 9.85], [10.245, 7.582, 7.664], [1.946, 8.704, 10.422], [2.943, 9.583, 11.398], [6.762, 8.245, 5.636], [7.498, 1.3, 8.283], [1.444, 1.777, 11.47], [8.402, 5.485, 7.798], [5.709, 9.508, 12.071], [0.429, 5.288, 8.37], [8.413, 0.652, 14.438], [3.124, 0.401, 7.057], [3.268, 7.054, 7.794], [0.933, 7.265, 14.862], [4.397, 4.196, 13.161], [8.284, 8.281, 11.766], [9.973, 4.476, 6.079], [3.795, 6.544, 11.25], [4.231, 7.562, 12.457], [5.882, 6.712, 7.623], [10.368, 5.237, 13.24], [0.342, 8.676, 10.807], [7.406, 10.318, 10.376], [1.796, 0.036, 7.926], [5.55, 1.588, 6.506], [4.544, 6.226, 8.381], [3.082, 5.912, 18.36], [3.195, 3.532, 8.473], [9.155, 6.814, 9.862], [1.623, 2.702, 12.814], [10.099, 2.992, 9.969], [0.51, 3.886, 12.613], [1.057, 1.199, 8.821], [6.973, 10.341, 8.832], [4.412, 6.795, 5.496], [4.245, 4.676, 7.999], [9.366, 8.758, 5.644], [4.045, 2.17, 8.582], [5.879, 3.583, 12.88], [7.913, 9.271, 6.225], [8.308, 4.665, 6.401], [7.144, 5.593, 5.597], [2.264, 9.379, 8.972], [1.16, 1.763, 14.057], [2.872, 6.86, 6.217], [5.365, 10.351, 8.474], [4.788, 6.523, 9.946], [7.734, 9.245, 7.874], [2.412, 7.151, 10.626], [6.051, 6.814, 6.011], [3.16, 3.09, 13.143], [7.751, 3.126, 6.375], [7.31, 9.571, 11.844], [2.166, 7.382, 15.907], [3.705, 9.818, 13.846], [1.05, 5.781, 14.199], [1.903, 3.441, 7.461], [10.158, 6.413, 12.137], [0.908, 4.65, 6.938], [3.864, 5.107, 11.891], [4.141, 9.194, 12.432], [0.64, 10.018, 6.955], [0.274, 8.526, 6.464], [4.538, 0.976, 7.624], [1.065, 2.407, 9.973], [1.712, 7.989, 5.826], [9.865, 0.003, 14.896], [7.936, 0.035, 12.952], [2.175, 5.636, 21.584], [10.108, 2.069, 19.209], [10.148, 2.14, 21.377], [1.097, 8.484, 13.804], [2.176, 9.136, 21.586], [4.735, 2.256, 19.146], [4.76, 5.506, 19.315], [3.637, 0.623, 18.957], [9.826, 5.603, 19.28], [0.554, 9.042, 17.766], [3.642, 9.135, 22.984], [6.306, 0.392, 21.882], [7.421, 2.143, 21.585], [4.893, 5.641, 21.4], [6.306, 7.39, 21.882], [8.45, 9.08, 17.727], [4.936, 0.389, 23.357], [5.78, 7.391, 19.691], [7.752, 3.892, 23.401], [9.823, 9.136, 19.301], [6.151, 3.952, 19.546], [0.826, 3.873, 19.791], [7.418, 9.142, 21.587], [9.977, 7.31, 15.546], [3.641, 2.134, 22.984], [8.898, 2.14, 22.965], [10.191, 7.39, 23.332], [7.75, 0.393, 23.4], [10.147, 5.639, 21.377], [3.64, 5.635, 22.982], [4.893, 9.14, 21.401], [3.901, 3.333, 17.414], [1.726, 10.303, 14.321], [2.493, 7.384, 23.4], [7.325, 7.461, 15.951], [2.494, 3.885, 23.4], [4.937, 7.386, 23.357], [1.062, 0.385, 21.865], [8.853, 2.053, 17.378], [1.706, 7.367, 17.89], [1.062, 3.885, 21.862], [3.177, 8.634, 18.351], [2.493, 0.385, 23.405], [7.557, 3.638, 17.848], [8.898, 5.639, 22.964], [2.143, 4.029, 18.248], [3.512, 3.806, 19.791], [10.192, 3.887, 23.333], [8.667, 7.348, 19.504], [10.189, 0.39, 23.332], [4.937, 3.889, 23.358], [5.663, 5.892, 17.548], [4.894, 2.142, 21.401], [6.1, 0.442, 19.699], [5.933, 9.205, 17.709], [4.735, 9.384, 19.293], [0.736, 7.323, 19.738], [2.176, 2.134, 21.586], [7.191, 7.37, 18.0], [1.061, 7.386, 21.862], [8.897, 9.14, 22.965], [7.354, 0.361, 17.847], [7.42, 5.64, 21.585], [8.762, 0.456, 19.347], [8.403, 5.607, 17.714], [7.752, 7.39, 23.399], [6.306, 3.891, 21.883], [10.147, 9.14, 21.377], [1.006, 2.347, 17.68], [0.792, 0.367, 19.715], [8.876, 3.752, 19.4], [8.213, 2.533, 11.292], [4.444, 5.041, 14.542], [6.219, 2.075, 17.699], [7.482, 0.09, 15.646], [1.998, -0.022, 18.096], [0.238, 1.597, 16.011], [8.51, 2.193, 14.076], [4.778, 7.719, 15.464], [1.868, 0.182, 16.125], [7.365, 3.716, 14.171], [8.938, 4.975, 13.944], [8.831, 8.857, 15.826], [7.058, 4.204, 15.966], [8.501, 5.903, 15.69], [0.66, 5.493, 17.739], [5.071, 4.382, 16.235]]}, "run_times": ["melt and quench of 2 cells with the learned potential PET-MAD, 64 runs (160 atoms): 1,922 to 4,741 s each on 4 vCPUs (AMD EPYC, Intel Xeon).", "r²SCAN relaxation, 128 runs (160 atoms): 96 to 1,049 s each on 16 vCPUs (AMD EPYC, Intel Xeon).", "HSE06 single point, 4 runs (160 atoms): 416 to 700 s each on 16 vCPUs (AMD EPYC, Intel Xeon)."]}